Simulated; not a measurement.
{"formula": "Li2ZnSn", "space_group": "Fm-3m", "property": "optical response and colour of a metal", "method": {"name": "r²SCAN", "program": "dft", "known_error": "In our tests on 21 metals, its reflectance near 633 nm missed the measured one by 4 percentage points in the median, but by 19 to 28 in copper, TiN and AuAl₂, and in an earlier test by 38 in VN."}, "notes": ["The spectrum is that of independent particles, without local fields or spin–orbit coupling. The free electrons' damping isn't calculated, but taken as 0.1 eV. The transitions between bands are smeared by 0.1 eV, and their lifetimes, which would smooth peaks and dips, are left out.", "A reflectance is a flat surface's at normal incidence, and the colour is that of its mirror reflection in daylight. They and ε are means over polarisations. The film is free-standing and has that mean ε, and the sunlight is AM1.5G. The sphere is far smaller than the wavelength, and a value for a range is a mean over photon energy.", "The lowest plasmon is taken as the first energy at which ε₁ rises through zero with an ε₂ under 2, or under 5 if that zero is sharp. The strongest peak of energy loss can lie far higher. Over 8 eV ε₁ often grazes zero, so the plasmon can be many eV wide, and another zero could have counted. Its energy hasn't been tested against measurement.", "The remaining notes are on the crystal's structure and ground state.", "A real form can lie above another if it is made at high pressure or temperature. DFT can also misrank two forms, as r²SCAN puts rutile above anatase, and hcp Co above bcc."], "caution": "The crystal's structure or ground state is in some doubt; see the notes after the results.", "structure": {"cell": {"a": 6.444}, "sites": [["Li", "8c", 0.25, 0.25, 0.25], ["Zn", "4a", 0, 0, 0], ["Sn", "4b", 0.5, 0.5, 0.5]], "relaxed_in": "r²SCAN", "starting_structure": "a calculated one from the Materials Project"}, "values": {"unscreened_plasma_energy_of_free_electrons_eV": 7.07, "lowest_plasmon_eV": 12.7, "interband_onset_eV": null, "reflectance_percent": {"450 nm": 79, "550 nm": 79, "633 nm": 73, "650 nm": 70}, "permittivity_at_633_nm": {"ε1": -17, "ε2": 55}, "interband_ε2": {"0.5 eV": 41, "0.75 eV": 22, "1 eV": 23, "1.25 eV": 14, "1.5 eV": 13, "2 eV": 50, "3 eV": 7.5, "5 eV": 4.2}, "plasmonic_quality_−ε1/ε2_at_633_nm": 0.3, "colour_CIELAB": {"L*": 91, "a*": -2, "b*": 0, "C*": 2}, "sunlight_absorbed_by_an_opaque_piece_percent": 27, "daylight_through_a_10_nm_film_percent": 11, "absorption_of_a_small_sphere_in_water_um2_per_um3": {"400 to 700 nm": 8.4, "700 to 1350 nm": 5.1}, "mean_interband_ε2_from_800_to_2500_nm": 21}, "ground_state": {"method": "r²SCAN", "program": "dft", "energy_above_hull_meV_per_atom": 112, "magnetic_order": "none"}, "notes_on_the_results": {"notes": ["The mean ε₁ first rises through zero at 1.46 eV, but with an ε₂ of 13 that is too damped to count as a plasmon. The lowest zero that is sharp, or has little loss, is the plasmon at 12.70 eV.", "Up to 8 eV, the mean ε₂ of the transitions between bands has a local peak of 56 at 1.9 eV. It is already over 1 at 0.3 eV, the lowest energy that is looked at, so no onset is given. A clear window, in which it stays under 1 just above the plasmon, is looked for only where the plasmon lies under 5 eV.", "Between 0.5 and 5 eV, a small sphere of it in water absorbs with its most prominent peak at 1.43 eV, where its cross-section for each volume is 12 μm² per μm³ and ε is −3.3 + 13i. By 5 eV that cross-section has risen further, to 104. The sphere's plasmon needs ε₁ near −3.5 and a small ε₂.", "The remaining notes are on the crystal's structure and ground state.", "Another structure of this formula, one from the Materials Project in space group F-43m, lies 101 meV per atom below the crystal."]}, "run_times": {"this_property": ["r²SCAN single point with independent-particle optics (4 atoms, 1,024 k-points, 21 empty bands): 21 s on 4 vCPUs (AMD EPYC)."]}}